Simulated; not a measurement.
{"formula": "BaCaCu10", "space_group": "Pmmm", "property": "plasma frequency and Fermi velocity", "method": {"name": "r²SCAN", "program": "The DFT code and BoltzTraP2 26.3.1", "known_error": "In our tests on 28 metals, its plasma frequencies missed the measured ones by 13% in the median and were mostly too high, most of all in the magnets Fe and FeSn, at 1.7 and 2.6 times the measured."}, "notes": ["BoltzTraP2 interpolated the bands from 3420 irreducible k-points. The sums over the Fermi surface are at 300 K, without spin–orbit coupling. The plasma frequency is Drude's, unscreened. All electrons are taken to have one mean free path λ, which isn't calculated. Correlations that make electrons heavier are left out."], "structure": {"cell": {"a": 3.992, "b": 5.211, "c": 9.032}, "sites": [["Ba", "1a", 0, 0, 0], ["Ca", "1g", 0, 0.5, 0.5], ["Cu", "1d", 0.5, 0, 0.5], ["Cu", "1f", 0.5, 0.5, 0], ["Cu", "2q", 0, 0, 0.3428], ["Cu", "2r", 0, 0.5, 0.1792], ["Cu", "4v", 0.5, 0.257, 0.2629]], "relaxed_in": "r²SCAN", "starting_structure": "a calculated one from the Alexandria database"}, "values": {"plasma_frequency_eV": 4.41, "rms_fermi_velocity_1e5_m_per_s": 5.01, "resistivity_times_mean_free_path_1e-16_ohm_m2": 14.5, "lowest_plasma_frequency_eV": 3.57, "highest_plasma_frequency_eV": 5.61, "resistivity_times_mean_free_path_along_best_axis_1e-16_ohm_m2": 10.2, "resistivity_times_mean_free_path_along_worst_axis_1e-16_ohm_m2": 19.1}, "ground_state": {"method": "r²SCAN", "program": "dft", "energy_above_hull_meV_per_atom": 34, "magnetic_order": "none"}, "notes_on_the_results": {"notes": ["The plasma frequency is 5.61 eV along a, 3.76 along c and 3.57 along b, with a root mean square of 4.41. On their own k-mesh, these sums have 0.47 states per eV and atom at the Fermi level.", "The resistivity times λ is 10.2 × 10⁻¹⁶ Ω m² along a, 17.8 along c and 19.1 along b, with a harmonic mean of 14.5."]}, "run_times": {"this_property": ["r²SCAN single point with band energies, 14 runs (12 atoms, 252 k-points): from 13 s (bands at 80 k-points) to 64 s (bands at 320 k-points) on 16 vCPUs, summing to 6.2 min.", "BoltzTraP2, band interpolation and Boltzmann transport, 4 runs (12 atoms, 6 bands): from 6 s (80 irreducible k-points) to 13 s (1,260 irreducible k-points) on 4 vCPUs (Intel Xeon), summing to 34 s.", "BoltzTraP2, band interpolation and Boltzmann transport (12 atoms, 6 bands, 3,420 irreducible k-points): 41 s on 32 vCPUs (AMD EPYC).", "Together these used 2.0 vCPU-hours."]}}